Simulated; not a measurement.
{"property": "binding energies and charge levels of a defect pair", "host": "zinc-blende AlAs", "formula": "AlAs", "space_group": "F-43m", "defect": "Te on a site of As next to an interstitial H", "symbol": "Te_As–H_i", "method": "The defects' values and the gaps are calculated by DFT, and not measured. The main ones are the hybrid HSE06's, with r²SCAN's beside them where those were obtained. The program is the DFT code, a plane-wave PAW code, at 420 eV, with one mean-value k-point in each supercell. In every functional the cell is held at r²SCAN's lattice, and the host's sites and the distances between them are r²SCAN's. At each charge r²SCAN relaxed many starts in the small cell (sites, bonds made or broken, spins and random moves), and the best of those in the main cell. HSE06 then relaxed the best few at the charges that might be stable, with further starts where a carrier might settle on one atom. In the main cell the lowest states' energies add r²SCAN's change from that k-point to a 2×2×2 mesh. Charged cells have Kumagai and Oba's correction (Phys. Rev. B 89, 195205), by our own code, with the static permittivity. Band edges are the perfect crystal's in the same functional, a hybrid's from a coarse mesh plus r²SCAN's change to a fine one, and they aren't shifted to the measured gap. As a check of the size, r²SCAN's lowest structures were relaxed again in the large cell. There is no spin–orbit coupling, dispersion term or vibrational energy. Each run's spin is collinear and fixed. Open shells with no net spin were tried only on dangling bonds in a covalent crystal, or where some moments had turned over by themselves. Holes on separate anions were mostly tried only with parallel spins, so their net spin is undecided.", "known_error": "Against 60 measured levels of pairs, most of them in Si and none a deep one in an oxide, this method's HSE06 missed by 0.09 eV on average and by at most 0.42, so close levels or spins may be in the wrong order, and 14 of the 60 came out metastable or at or beyond a band's edge. Against 18 measured binding energies HSE06 missed by 0.21 eV on average and by at most 0.74, nearly always binding too strongly. Other functionals' values weren't checked against measurements. Levels in wide-gap oxides and nitrides are probably less sure, since they move with the share of exact exchange. The large cell moved about 95% of r²SCAN's levels and bindings by 0.09 eV or less, though it tends to move a layered host's further. Searching 61 defects again, with three times the random moves, found a lower state in HSE06 for 5 of them, by 0.2 to 0.5 eV, and at 7 of 183 stable charges.", "definitions": "The two parts are nearest neighbours of their kinds of site, and an interstitial lies beside its partner or on an atom beside it. A binding energy is the separate parts' energy less the pair's, so it's positive where they attract. At a fixed charge the parts share it in the cheapest way that their counted states allow, which may leave a hole (h⁺) or an electron (e⁻) to the crystal. At a given Fermi level each has its own stable charge, and electrons come and go at that level. A neutral defect is the lowest of its neutral state and its charged ones with their carriers given to the crystal, at the band's edge or self-trapped. Each charge has the lowest sites, shape and spin that were found for it, so a level may join states on unlike sites. Levels are thermodynamic. Stable charges, structures and unlabelled values are HSE06's. A level at or just beyond an edge is of a localised state, and may lie inside the real gap, above all where HSE06's is too narrow. Another functional's values are for the same charges, from its own valence band, and may lie outside its own gap. They're left out where no such state was obtained in it, or its lowest isn't counted. A state isn't counted if a carrier has over 30% of its weight spread on the far half of the atoms, so shallow, hydrogen-like levels are missing, and such a donor or acceptor shows as charged across the gap. Nor is one in which the host breaks down at an extreme charge, by joining its anions with more holes than the parts bring or by further atoms leaving their sites, though most that have a milder charge's shape do count, as do most pairs with v_O at +2. Such states weren't searched in full. A state's energy is its cell's less the perfect cell's, with its electrons exchanged at the valence band's top and no reservoir for its atoms. Its nearest atoms are in Å from its middle. An atom's moment is the spin in its share of the cell, which can be a neighbour's dangling bond's. A small v is a vacancy.", "notes_with_values_in_HSE06_unless_they_name_another_method": ["Some of these results are doubtful; see the notes after them."], "band_gap_eV": {"HSE06": 2.09, "r2SCAN": 1.82}, "binding_energies": {"at_fixed_charge": [{"reaction": "Te_As(+1) + H_i(+1) → Te_As–H_i(+2)", "binding_eV": {"HSE06": -0.47, "r2SCAN": -0.47, "r2SCAN_in_the_large_cell": -0.46}}, {"reaction": "Te_As(+1) + H_i(-1) → Te_As–H_i(0)", "binding_eV": {"HSE06": 0.79, "r2SCAN": 0.78, "r2SCAN_in_the_large_cell": 0.77}}], "by_fermi_level_in_HSE06": [{"fermi_level": "the valence band's top", "reaction": "Te_As(+1) + H_i(+1) → Te_As–H_i(+2)", "binding_eV": {"HSE06": -0.47}}, {"fermi_level": "mid-gap", "reaction": "Te_As(+1) + H_i(-1) → Te_As–H_i(0)", "binding_eV": {"HSE06": 0.79}}, {"fermi_level": "the conduction band's bottom", "reaction": "Te_As(+1) + H_i(-1) → Te_As–H_i(0)", "binding_eV": {"HSE06": 0.79}}], "between_neutral_defects_in_HSE06": {"binding_eV": {"HSE06": 2.41}, "with_their_carriers_in_the_crystal": ["Te_As(+1)"]}}, "stable_charges_in_HSE06": [2, 0], "charge_transition_levels": [{"transition": "(+2/0)", "above_valence_band_eV": {"HSE06": 0.4, "r2SCAN": 0.19, "r2SCAN_in_the_large_cell": 0.2}, "below_conduction_band_in_HSE06_eV": 1.69}], "levels_of_metastable_charges_between": [{"transition": "(+2/+1)", "above_valence_band_eV": {"HSE06": 1.03, "r2SCAN": 0.73}, "below_conduction_band_in_HSE06_eV": 1.06}], "parts_alone": {"Te_As": {"stable_charges_in_HSE06": [1], "charge_transition_levels": []}, "H_i": {"stable_charges_in_HSE06": [1, -1], "charge_transition_levels": [{"transition": "(+1/-1)", "above_valence_band_eV": {"HSE06": 1.04, "r2SCAN": 0.81, "r2SCAN_in_the_large_cell": 0.82}, "below_conduction_band_in_HSE06_eV": 1.05}], "levels_of_metastable_charges_between": [{"transition": "(+1/0)", "above_valence_band_eV": {"HSE06": 1.6, "r2SCAN": 1.32, "r2SCAN_in_the_large_cell": 1.32}, "below_conduction_band_in_HSE06_eV": 0.49}, {"transition": "(0/-1)", "above_valence_band_eV": {"HSE06": 0.47, "r2SCAN": 0.31, "r2SCAN_in_the_large_cell": 0.31}, "below_conduction_band_in_HSE06_eV": 1.62}]}}, "states": [{"method": "HSE06, with r²SCAN's change to the finer mesh in its energy", "charge": 2, "stable_for_fermi_levels_eV": [0.0, 0.4], "net_spin_μB": 0, "structure": "One Te lies on a 4-fold site of As, with 4 Al at 2.64 to 2.71 Å and 1 H at 3.03 Å. One H lies between the sites, with 1 As at 1.55 Å and 1 Al at 1.82 Å. Those two atoms are 3.03 Å apart. Of the host's other atoms, these have drawn apart: Al–As from 2.46 to 3.29 Å.", "energy_eV": {"HSE06": -2142.763}, "of_which_Kumagai_Oba_correction_eV": 0.52, "nearest_atoms": ["Te -1.05 -0.23 1.07", "H 1.05 0.23 -1.07", "As 2.05 -0.45 -2.04", "Al 0.26 1.65 -0.24", "Al -2.60 1.35 2.61", "Al 0.56 -1.78 2.60", "Al -2.58 -1.78 -0.54", "Al 0.37 -1.74 -3.35", "Al 3.36 -1.74 -0.35", "Al 3.32 1.28 -3.31", "As -1.09 2.71 -1.89", "As 1.91 2.70 1.10"]}, {"method": "HSE06, with r²SCAN's change to the finer mesh in its energy", "charge": 1, "stable_for_fermi_levels_eV": null, "net_spin_μB": 1, "structure": "One Te lies on a 4-fold site of As, with 4 Al at 2.68 to 2.76 Å. One H lies between the sites, with 2 Al at 1.86 to 2.08 Å. Those two atoms are 4.56 Å apart. Its largest moments, in μB, are 0.36 on H and 0.22 on As.", "energy_eV": {"HSE06": -2141.73}, "of_which_Kumagai_Oba_correction_eV": 0.142}, {"method": "HSE06, with r²SCAN's change to the finer mesh in its energy", "charge": 0, "stable_for_fermi_levels_eV": [0.4, 2.09], "net_spin_μB": 0, "structure": "One Te lies on a 4-fold site of As, with 4 Al at 2.65 to 3.13 Å. One H lies between the sites, with 1 Al at 1.67 Å. Those two atoms are 4.80 Å apart.", "energy_eV": {"HSE06": -2141.953}, "of_which_Kumagai_Oba_correction_eV": 0, "nearest_atoms": ["Te -1.39 1.38 -1.39", "H 1.39 -1.38 1.39", "Al 0.42 -0.42 0.42", "Al 2.75 0.02 2.75", "Al 2.75 -2.75 -0.02", "Al -0.02 -2.75 2.75", "Al 0.01 2.98 -2.98", "Al -2.98 -0.02 -2.98", "Al -2.98 2.98 0.01", "As 4.24 -1.36 1.36", "As 1.36 -1.36 4.24", "As 1.36 -4.24 1.36", "As 1.40 1.57 1.40", "As -1.57 -1.40 1.40", "As 1.40 -1.40 -1.57"], "next_state_found": {"method": "HSE06", "higher_by_eV": {"HSE06": 0.48}, "net_spin_μB": 0, "structure": "One Te lies on a 4-fold site of As, with 4 Al at 2.68 to 2.69 Å and 1 H at 3.11 Å. One H lies between the sites, with 2 Al at 1.87 to 1.89 Å. Those two atoms are 3.11 Å apart."}}], "search": {"charges_tried": [-2, -1, 0, 1, 2, 3, 4], "r2SCAN_relaxations_in_the_small_cell": 384, "r2SCAN_relaxations_in_the_main_cell": 33, "HSE06_relaxations": 7}, "host_crystal": {"lattice": "relaxed in r²SCAN", "primitive_cell_Å": ["2.8390 -2.8390 0.0000", "-2.8390 0.0000 -2.8389", "2.8390 2.8390 0.0000"], "atoms_Å": ["Al 0.0000 0.0000 0.0000", "As 1.4195 -1.4195 -1.4195"], "static_permittivity_in_r2SCAN_xx_yy_zz": [10.2, 10.2, 10.2], "supercells": {"small": {"atoms": 64, "nearest_image_Å": 11.4}, "main": {"atoms": 216, "nearest_image_Å": 17.0, "matrix": [[-3, -6, -3], [-3, 0, 3], [-3, 0, -3]], "k_point": [0.23, -0.23, -0.25]}, "large": {"atoms": 512, "nearest_image_Å": 22.7}}}, "notes_on_the_results": {"notes_with_values_in_HSE06_unless_they_name_another_method": ["Te_As–H_i(+2) was, in r²SCAN, 0.16 eV lower with its parts further apart, which isn't counted."]}, "run_times": ["search of many r²SCAN relaxations, four at a time, in the small cell, 11 runs (64 to 65 atoms): 641 to 2,005 s each on 16 vCPUs (AMD EPYC).", "r²SCAN relaxation, in the main cell, 34 runs: 5 to 14 s each on one H100.", "HSE06 band edges, in the primitive cell (2 atoms): 7 s on 32 vCPUs (AMD EPYC).", "r²SCAN band edges, in the primitive cell, 2 runs (2 atoms): 5 to 24 s each on 32 vCPUs (AMD EPYC).", "HSE06 relaxation, in the main cell, 8 runs: 11 to 36 s each on one H100.", "r²SCAN single point, in the main cell on 2×2×2 k-points, 13 runs: 8 to 15 s each on one H100.", "r²SCAN single point, in the main cell, 4 runs: 4 to 7 s each on one H100.", "r²SCAN relaxation, in the large cell, 3 runs: 11 to 18 s each on one H100."]}